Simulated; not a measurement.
{"formula": "GdCuOS", "space_group": "P4/nmm", "property": "relaxed structure and formation energy", "method": {"name": "r²SCAN", "program": "dft", "known_error": "On compounds other than oxides and halides in our tests, it missed measured formation enthalpies by 0.06 eV per atom and volumes by 1.6% on average. Its competing phases and elements may have used any of our builds. Put on one zero, their energies agreed within 0.13 meV per atom in nine of ten, but about one magnetic run in fifty ended in another state."}, "notes": ["A learned potential took the relaxation's first steps, and DFT finished it. No distortion of lower symmetry was looked for, except any that an order of spins or orbitals brings, so the crystal may be unstable against one.", "The hull is built from a list of measured and predicted phases of these elements, in the same method. Most of those were relaxed by a learned potential and then loosely by DFT, which in a few left the potential's cell as it was.", "In our tests the cohesive energies of 22 transition metals missed by 0.4 eV per atom on average, and a compound carries its elements' errors in proportion.", "Our list of phases has no other structure of this formula, so none was compared.", "The gap in r²SCAN is typically 20 to 30% too narrow, by our tests.", "r²SCAN can choose the wrong magnetic order, or give one to a crystal that really has none."], "structure": {"origin_choice": 2, "cell": {"a": 3.843, "c": 8.378}, "sites": [["Gd", "2c", 0.25, 0.25, 0.3589], ["Cu", "2a", 0.75, 0.25, 0], ["O", "2b", 0.75, 0.25, 0.5], ["S", "2c", 0.25, 0.25, 0.8294]], "relaxed_in": "r²SCAN", "before_relaxation": {"source": "a calculated one from the Open Quantum Materials Database", "space_group": "P4/nmm", "origin_choice": 2, "cell": {"a": 3.843, "c": 8.347}, "sites": [["Gd", "2c", 0.25, 0.25, 0.3596], ["Cu", "2a", 0.75, 0.25, 0], ["O", "2b", 0.75, 0.25, 0.5], ["S", "2c", 0.25, 0.25, 0.8266]]}}, "values": {"formation_energy_eV_per_atom": -2.205, "energy_above_hull_meV_per_atom": 17, "cohesive_energy_eV_per_atom": 5.63, "band_gap_eV": 1.98, "gap_is_direct": true, "least_direct_gap_eV": 1.98, "density_g_per_cm3": 7.22, "volume_Å3_per_atom": 15.46, "magnetic_order": "antiferromagnetic", "kind_of_order_is_decided_in_this_method": true, "net_moment_μB_per_formula_unit": 0.0, "dimensions_of_bonding": 3, "is_polar": false, "nearest_neighbours_Å": {"Gd–O": 2.26, "Cu–S": 2.39}, "neighbours": {"Gd": "4 O at 2.26 Å and 4 S at 3.14 Å", "Cu": "4 S at 2.39 Å and 4 Cu at 2.72 Å [CuS₄ tetrahedron]", "O": "4 Gd at 2.26 Å", "S": "4 Cu at 2.39 Å and 4 Gd at 3.14 Å"}, "shortest_distances_of_other_pairs_Å": {"Gd–Cu": 3.57, "Gd–Gd": 3.6}, "lowest_mixture_of_other_formulas": [{"formula": "Gd2O2S", "space_group": "P-3m1", "share_of_atoms": 0.625, "formation_energy_eV_per_atom": -3.422, "structure_is_from": "the Materials Project"}, {"formula": "Cu3S2", "space_group": "P-42_1m", "share_of_atoms": 0.312, "formation_energy_eV_per_atom": -0.267, "structure_is_by_analogy": true}, {"formula": "Cu", "share_of_atoms": 0.062}], "energy_above_that_mixture_meV_per_atom": 17}, "notes_on_the_results": {"notes": ["Through its 4 O and 4 S, Gd shares faces with 4 Gd, edges with 4 Gd and 4 Cu, and corners with 4 Gd and 8 Cu. Through its 4 S, Cu shares edges with 4 Gd and 4 Cu, and corners with 8 Gd and 4 Cu (Cu–S–Cu 107°).", "The formation energy is relative to ferromagnetic hcp Gd, fcc Cu, O₂ molecules and orthorhombic S₈.", "The relaxed crystal is itself among the listed phases, one built by analogy with a form of LaCuOS.", "The band gap is direct, at Γ."]}, "run_times": {"relaxation_and_ground_state": ["The learned potential PET-OMat, first guess at the structure, which DFT may not use (8 atoms): 14 s on 4 vCPUs (AMD EPYC).", "r²SCAN single point, 11 runs (spin-polarised): from 9 s (8 atoms, 75 k-points, light settings) to 26 s (8 atoms, 294 k-points) on 4 vCPUs (Intel Xeon), summing to 3.0 min.", "r²SCAN relaxation (8 atoms, 72 k-points, spin-polarised, 5 steps): 20 s on 4 vCPUs (Intel Xeon).", "r²SCAN single point with band energies, 2 runs (8 atoms, 294 k-points, spin-polarised): 25 s (bands at 3 k-points) and 32 s (bands at 69 k-points) on 4 vCPUs (Intel Xeon).", "Together these used 18 vCPU-minutes."]}}